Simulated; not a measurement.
{"material": "amorphous Al₆₀Si₄₀ oxide", "family": "amorphous high-κ oxides", "design": {"base": "Al", "second": "Si", "second_percent": 40, "third": null, "third_percent": 0, "fourth": null, "fourth_percent": 0, "nitrogen": 0}, "nominal_atomic_percent": {"Al": 22.22, "O": 62.96, "Si": 14.81}, "method": "The learned potential PET-MAD-S 1.6 cooled 6 melts of about 99 atoms (starting temperature 3500 to 4400 K) at 78 to 97 K/ps, with its pressure corrected to DFT's, to 45% of their starting temperature, and then to 300 K in a few ps. r²SCAN+rVV10 then relaxed each glass's atoms and volume at 0 K. Springs kept the hot anions from pairing. So fast a quench leaves more disorder than a real glass has, and the composition may really crystallise or unmix. VASP then calculated the cells in r²SCAN+rVV10 at one k-point, without spin. A cell counts as relaxed if no force is over 0.15 eV/Å. A learned potential proposes how the ions follow a strain or a field, and directions in which it slides are pinned. That can leave one cell's modulus a fifth too high. The moduli are Voigt's averages, an upper bound. Neighbours are counted within 1.32 times the cation's usual distance to its three nearest anions, and their means are over the cations. The mean bond length averages each kind of bond's median. The formation energy is from the elements' crystals and molecules, whose runs had their own cutoff and k-meshes, with no correction. The electrons' responses are plain r²SCAN's. The spectrum is of independent electrons on a finer mesh, with the empty bands raised by HSE06's shift. Tauc's line is fitted where α is 30,000 to 200,000 per cm, and no gap is given where it ends well below the cells' lowest transitions. The index is at 633 nm, from ε∞ in a finite field, with that spectrum's dispersion.", "check_against_measurements": {"summary": "Against measurements on dense films and bulk glasses of oxides and oxynitrides, this method's mean error, and its root-mean-square error in a change, were: density 1% low and 5% (45 cases); Young's modulus 18% low and 21% (29 cases); index 1% high and 3% (34 cases); dielectric constant κ 3% low and 37% (76 cases); Tauc gap 13% low and 23% (31 cases, and 1 with no value). Over amorphous materials of all sorts, they were 1% high and 2% for 50 bond lengths, and 1% high and 13% for 53 coordination numbers. No formation energy or thermal conductivity was compared.", "properties": {"density": {"bar": "met", "least_change_taken_as_resolved": "12%"}, "Young's modulus": {"bar": "missed, with an error in a change of 21% (23% among films), against a bar of 11% and 64% for predicting no change", "least_change_taken_as_resolved": "26%"}, "refractive index": {"bar": "missed, with an error in a change of 4.1% among films, against a bar of 3.5% and 19% for predicting no change", "least_change_taken_as_resolved": "7%"}, "dielectric constant κ": {"bar": "missed, with an error in a change of 37% (45% among films), against a bar of 15% and 90% for predicting no change", "least_change_taken_as_resolved": "57%"}, "Tauc gap": {"bar": "missed, with an error in a change of 23%, against a bar of 9% and 39% for predicting no change", "least_change_taken_as_resolved": "26%"}, "mean bond length": {"bar": "missed, with an error in a change of 2.7% among films, against a bar of 2% and 22% for predicting no change", "least_change_taken_as_resolved": "4%"}, "mean coordination number": {"bar": "missed, with an error in a change of 13% (15% among films), against a bar of 10% and 69% for predicting no change", "least_change_taken_as_resolved": "17%"}}}, "density_g_per_cm3": {"mean": 2.761, "standard_error": 0.047, "cells": 6}, "youngs_modulus_gpa": {"mean": 109.226, "standard_error": 7.159, "cells": 6}, "refractive_index": {"mean": 1.578, "standard_error": 0.008, "cells": 4}, "static_dielectric_constant": {"mean": 6.395, "standard_error": 0.251, "cells": 4}, "tauc_gap_ev": {"mean": 6.115, "standard_error": 0.041, "cells": 4}, "mean_coordination": {"mean": 4.305, "standard_error": 0.036, "cells": 6}, "mean_bond_length_angstrom": {"mean": 1.737, "standard_error": 0.004, "cells": 6}, "formation_energy_ev_per_atom": {"mean": -3.069, "standard_error": 0.005, "cells": 6}, "reuss_lower_bound_on_youngs_modulus_gpa": 100.266, "neighbours": {"Al": {"O": {"number": 4.492, "median_distance_angstrom": 1.804}}, "O": {"Al": {"number": 1.586, "median_distance_angstrom": 1.804}, "Si": {"number": 0.947, "median_distance_angstrom": 1.623}}, "Si": {"O": {"number": 4.023, "median_distance_angstrom": 1.623}}}, "spectrum": {"note": "Near and below the gap it includes the defect states that so fast a quench leaves.", "photon_energy_ev": [5.1, 5.6, 6.1, 6.6, 7.1, 7.6, 8.1, 8.6, 9.1], "epsilon_2": [0.0, 0.004, 0.011, 0.06, 0.139, 0.279, 0.461, 0.66, 0.836]}, "notes_on_the_results": {"remarks": ["HSE06's highest filled and lowest empty levels at Γ, which may be a defect's, lie 6.08, 5.48, 5.96, 4.96 eV apart in the cells. It puts the six levels on each side of the gap 1.15 eV further apart, on average, than r²SCAN does.", "Tauc's line is fitted to the cells' mean r²SCAN spectrum of independent electrons, raised by that much, where α is 30,000 to 200,000 cm⁻¹. α first reaches 10,000 cm⁻¹ at 6.50 eV and 100,000 cm⁻¹ at 8.10 eV.", "The cells' own indices are 1.578, 1.571, 1.599, 1.563, and those cells' mean density is 2.701 g/cm³."]}, "run_times": ["melt and quench on the learned potential PET-MAD-S 1.6 (with VASP's single points, to correct its pressure), 4 runs (100 atoms): 6,080 to 8,054 s each on 4 vCPUs (AMD EPYC).", "r²SCAN+rVV10 relaxation in VASP, 6 runs (97 to 100 atoms): 155 to 364 s each on 16 vCPUs (AMD EPYC, Intel Xeon).", "r²SCAN response to a field in VASP, 4 runs (97 to 100 atoms): 439 to 1,642 s each on 16 vCPUs (AMD EPYC, Intel Xeon).", "r²SCAN+rVV10 force constants in VASP, 4 runs (97 to 100 atoms): 349 to 733 s each on 16 vCPUs (AMD EPYC).", "r²SCAN+rVV10 elastic constants in VASP, 6 runs (97 to 100 atoms): 532 to 925 s each on 16 vCPUs (AMD EPYC, Intel Xeon).", "HSE06 levels in VASP, 4 runs (97 to 100 atoms): 79 to 118 s each on 16 vCPUs (AMD EPYC, Intel Xeon).", "r²SCAN optical spectrum in VASP, 4 runs (97 to 100 atoms): 299 to 485 s each on 16 vCPUs (AMD EPYC).", "melt and quench on the learned potential PET-MAD-S 1.6, 2 runs (97 atoms): 4,345 to 4,425 s each on 4 vCPUs (Intel Xeon)."]}